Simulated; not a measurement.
{"formula": "Ba5Ag2Ga", "space_group": "I4/mcm", "property": "magnetic moments under pressure", "method": {"name": "r²SCAN, from cells of slightly less and more volume with the shape and atoms relaxed, at 0 K", "program": "dft", "known_error": "In our tests of r²SCAN on three strongly magnetic metals, the net moment's fall with pressure was within 12% of the measured one in two of them, but three times too small in YFe₂, and in 29 crystals whose d ln m/d ln V was 1 or more, another meta-GGA found no magnetic order in half, and typically differed by a factor of two in the rest."}, "caution": "Some of these results are doubtful; see the notes after them.", "structure": {"cell": {"a": 8.897, "c": 16.371}, "sites": [["Ba", "4c", 0, 0, 0], ["Ba", "16l", 0.1757, 0.6757, 0.1461], ["Ag", "8h", 0.3875, 0.8875, 0], ["Ga", "4a", 0, 0, 0.25]], "relaxed_in": "r²SCAN", "starting_structure": "a calculated one from the Alexandria database"}, "values": {"log_moment_slope_with_log_volume": null, "hydrostatic_bulk_modulus_GPa": 17.2}, "ground_state": {"method": "r²SCAN", "program": "dft", "energy_above_hull_meV_per_atom": 23, "magnetic_order": "ferromagnetic", "kind_of_order_is_decided_in_this_method": false}, "notes_on_the_results": {"notes": ["With 2% less and more volume (steps of 0.02 in ln V), and the shape and atoms relaxed, in the same magnetic order, the pressure changes by +0.35 and −0.33 GPa, which is a bulk modulus of 17.2 GPa. Each 1% of volume changes a by 0.15% and c by 0.71%.", "The integral of the spin density's size, which is 0.09 μB per atom, changes by −0.69% when squeezed and by +6.72% when stretched, but some spins turn over, so no slope is given.", "The remaining notes are on the crystal's structure and ground state.", "The magnetic order is undecided, since no order with opposed spins was tried. DFT often gives a metal weak moments that the real one lacks, so this one's may not be real."]}, "run_times": {"this_property": ["r²SCAN relaxation in a fixed cell, 5 runs (16 atoms, 147 k-points, spin-polarised): from 21 s (1 step) to 95 s (3 steps) on 16 vCPUs, summing to 4.8 min."]}}